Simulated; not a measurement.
{"formula": "AlN", "space_group": "R3m", "property": "Seebeck coefficient against doping and temperature", "of": {"carriers": "electrons"}, "method": {"name": "Boltzmann equation at a constant relaxation time, on r²SCAN's bands with spin–orbit coupling", "program": "The DFT code and BoltzTraP2 26.3.1", "known_error": "In our only tests with gaps over 1 eV in r²SCAN, on three oxides and TiCoSb, whose gaps reach 2.2 eV, it fell short of all 14 measured coefficients, typically by a third. Our checks add no k-points between the lines that a note describes, so a value can occasionally be off by several times what they show, above all where many bands cross near an edge, as in a supercell."}, "notes": ["Each mass is that of one parabolic band with as many electrons and the same conductivity or Seebeck coefficient.", "The values without an axis are for grains of all orientations side by side.", "While one sign of carrier conducts, the coefficient depends on how the relaxation time changes with energy, and not on its length. The second set of values has scattering in proportion to the density of states, which in doped crystals missed measurements by more, nearly always falling short, and sometimes had the wrong sign.", "The highest power factor is sought among the dopings of 10¹⁷ to 10²¹ per cm³ that give the coefficient the carriers' own sign, and leave the Fermi level within 0.5 eV of the gap.", "Doping only moves the Fermi level in the static crystal's bands, which is crude at 10²¹ per cm³. Phonon drag and polarons are left out, and whether the crystal can be so doped or so heated isn't calculated.", "The remaining notes are on the crystal's structure and ground state.", "The gap in r²SCAN is typically 20 to 30% too narrow, by our tests."], "caution": "The crystal's structure or ground state is in some doubt; see the notes after the results.", "structure": {"cell": {"a": 3.096, "c": 37.681}, "sites": [["Al", "3a", 0, 0, 0], ["Al", "3a", 0, 0, 0.1332], ["Al", "3a", 0, 0, 0.2664], ["Al", "3a", 0, 0, 0.5329], ["Al", "3a", 0, 0, 0.733], ["N", "3a", 0, 0, 0.0828], ["N", "3a", 0, 0, 0.216], ["N", "3a", 0, 0, 0.4828], ["N", "3a", 0, 0, 0.6829], ["N", "3a", 0, 0, 0.9496]], "relaxed_in": "r²SCAN", "starting_structure": "a calculated one from the Open Quantum Materials Database"}, "values": {"net_doping_per_cm3": [1e+18, 1e+19, 1e+20, 1e+21], "seebeck_coefficient_microvolt_per_K": {"300 K": [-493, -297, -123, -29], "600 K": [-583, -386, -197, -57], "900 K": [-636, -438, -244, -85]}, "seebeck_coefficient_with_scattering_by_density_of_states_microvolt_per_K": {"300 K": [-446, -252, -87, -23], "600 K": [-533, -336, -151, -42], "900 K": [-586, -388, -198, -59]}, "seebeck_coefficient_by_axis_microvolt_per_K": {"a": {"300 K": [-494, -299, -126, -33], "600 K": [-589, -392, -204, -63], "900 K": [-644, -447, -254, -91]}, "c": {"300 K": [-488, -292, -116, -1], "600 K": [-565, -367, -174, -16], "900 K": [-603, -405, -209, -41]}}, "conductivity_over_relaxation_time_1e18_per_ohm_m_s": {"300 K": [0.059, 0.59, 5.7, 45], "600 K": [0.056, 0.56, 5.4, 45], "900 K": [0.053, 0.53, 5.2, 44]}, "conductivity_over_relaxation_time_by_axis_1e18_per_ohm_m_s": {"a": {"300 K": [0.065, 0.65, 6.4, 59], "600 K": [0.063, 0.63, 6.3, 59], "900 K": [0.062, 0.62, 6.1, 58]}, "c": {"300 K": [0.047, 0.47, 4.4, 18], "600 K": [0.041, 0.41, 3.8, 17], "900 K": [0.034, 0.34, 3.2, 17]}}, "fermi_level_above_the_conduction_band_bottom_eV": {"300 K": [-0.08, -0.02, 0.07, 0.32], "600 K": [-0.22, -0.1, 0.04, 0.32], "900 K": [-0.38, -0.2, -0.01, 0.31]}, "conductivity_mass_in_electron_masses": {"300 K": [0.48, 0.48, 0.49, 0.62], "600 K": [0.51, 0.51, 0.52, 0.63], "900 K": [0.53, 0.54, 0.55, 0.64]}, "seebeck_mass_in_electron_masses": {"300 K": [0.99, 0.99, 1.0, 0.95], "600 K": [1.0, 1.0, 1.0, 0.97], "900 K": [1.0, 1.0, 1.0, 0.99]}, "highest_power_factor_over_relaxation_time_1e10_W_per_m_K2_s": {"300 K": 8.7, "600 K": 23, "900 K": 38}, "doping_at_that_power_factor_per_cm3": {"300 K": 9e+19, "600 K": 2e+20, "900 K": 4e+20}, "seebeck_coefficient_at_that_power_factor_microvolt_per_K": {"300 K": -130, "600 K": -141, "900 K": -148}, "gap_of_these_bands_eV": 4.47}, "ground_state": {"method": "r²SCAN", "program": "dft", "energy_above_hull_meV_per_atom": 16, "magnetic_order": "none"}, "notes_on_the_results": {"notes": ["The bands have a gap of 4.47 eV, against a gap of 4.47 eV without spin–orbit coupling.", "The sums count the calculated bands' states within 1.2 eV of the band edges, with BoltzTraP2's limit on the Fermi function's argument (fd._FD_XMAX) set to 60. For the second set, our script finds the mean squared velocity at each energy in bins of 0.005 meV, on up to eight randomly shifted k-meshes.", "BoltzTraP2 interpolated the bands from 1,575 k-points that symmetry leaves distinct, and misses further points near the edges by about 1 meV. The crystal's lattice planes lie up to 12.6 Å apart, so each k-point near a band edge was put on a line of 16 across the zone, at right angles to those planes. As a check, the sums were repeated with lines of half as many, and with a Fourier series that is smoother from one line to the next, each time with other random shifts. That changes the given tables of Seebeck coefficients and conductivities by 2% or less, with a coefficient's size taken as at least 86 μV/K and at most 500.", "The remaining notes are on the crystal's structure and ground state.", "The crystal lies 16 meV per atom above another structure of this formula, a measured one (COD 9008860) in space group P6_3mc."]}, "run_times": {"this_property": ["r²SCAN+SOC single point with band energies, 3 runs (10 atoms, 121 k-points): from 5 s (bands at 68 k-points) to 10 s (bands at 116 k-points) on 16 vCPUs (AMD EPYC), summing to 21 s.", "r²SCAN+SOC single point with band energies, 6 runs (10 atoms, 121 k-points): from 46 s to 2.9 min (both of those: bands at 232 k-points) on 4 vCPUs (Intel Xeon), summing to 7.4 min.", "BoltzTraP2, band interpolation and Boltzmann transport, 3 runs (10 atoms, 28 bands): from 69 s (799 irreducible k-points) to 2.1 min (1,575 irreducible k-points) on 4 vCPUs (AMD EPYC), summing to 5.3 min.", "Together these used 56 vCPU-minutes."]}}